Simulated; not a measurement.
{"formula": "CaGa4", "space_group": "C2/m", "property": "surface energy and work function", "of": {"face": "(1 1 0)", "termination": "half a plane of Ca, with Ga at 0.93 Å beneath it as cut"}, "method": {"name": "r²SCAN on a slab", "program": "dft", "known_error": "In our r²SCAN tests, work functions were 0.2 eV too low on average and up to 0.7 (37 faces of 16 crystals), and five elements' mean surface energies within 21% of measurement; compounds' are untested."}, "notes": ["The surface stress is rough: in our test on one face of a metal, it went from 0.8 to 1.9 N/m with the mesh and the thickness.", "The cut leaves half of one plane on each side, and a face that ends in a whole plane can have very different values.", "The cut breaks 32.5 Ca–Ga (3.22 to 3.50 Å) and 16.2 Ga–Ga (2.62 to 3.08 Å) bonds per nm², for the two new faces together.", "The slab is bare and stoichiometric. A learned potential (PET-OMat) chose its cut and starting positions, from which r²SCAN relaxed it. A reconstruction may have been missed, and no other thickness was tried."], "structure": {"cell": {"a": 6.146, "b": 6.092, "c": 6.07, "beta": 119.13}, "sites": [["Ca", "2a", 0, 0, 0], ["Ga", "4h", 0, 0.2313, 0.5], ["Ga", "4i", 0.4049, 0, 0.7689]], "relaxed_in": "r²SCAN", "starting_structure": "a calculated one from the Materials Project", "slab": {"atoms": 40, "thickness_A": 16.1, "surface_cell": {"a": 4.33, "b": 11.39, "gamma": 89.4}}}, "values": {"surface_energy_J_per_m2": 0.73, "work_function_eV": 3.3, "tensile_surface_stress_averaged_over_directions_N_per_m": 0.5, "outer_atoms_move_out_from_slab_middle_A": {"Ca": -0.55}}, "ground_state": {"method": "r²SCAN", "program": "dft", "energy_above_hull_meV_per_atom": 0, "magnetic_order": "none"}, "notes_on_the_results": {"notes": ["Another cut of this face gives 0.82 J/m², as the mean of its two sides."]}, "run_times": {"this_property": ["The learned potential PET-OMat, first guess at the structure, which DFT may not use (5 atoms): 12 s on 4 vCPUs (Intel Xeon).", "The learned potential PET-OMat, screening and relaxations of candidate slabs, 3 runs (at most 112 atoms): from 34 s (1 face) to 3.4 min (12 faces) on 16 vCPUs, summing to 4.8 min.", "r²SCAN relaxation in a fixed cell, 5 runs (cell with vacuum): from 32 s (30 atoms, 36 k-points, 4 steps) to 94 s (40 atoms, 36 k-points, 4 steps) on 16 vCPUs (AMD EPYC), summing to 4.5 min.", "r²SCAN single point, 10 runs: from 17 s (5 atoms, 13×13×13 k-mesh) to 1.7 min (30 atoms, 91 k-points, cell with vacuum) on 16 vCPUs (AMD EPYC), summing to 8.2 min.", "Together these used 4.7 vCPU-hours.", "These runs were for 5 cuts of its faces together."]}}